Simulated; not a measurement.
{"formula": "Si2BP", "space_group": "I-42d", "property": "surface energy and band edges", "of": {"face": "(1 0 1)", "termination": "half a plane of Si, with P at 0.55 Å beneath it as cut"}, "method": {"name": "r²SCAN on a slab, with HSE06 for the band edges that are marked so", "program": "dft", "known_error": "In our tests on ten faces, ionisation energies were on average 0.4 eV off in HSE06 and 0.8 in r²SCAN, and up to 1.1 and 1.7 too low (MgO), and seven faces' affinities 0.3 and 0.4 eV off on average, and up to 0.9 and 1.2; the surface energy is untested."}, "notes": ["The band edges are the crystal's own, and leave out the face's states in the gap.", "The cut leaves half of one plane on each side, and a face that ends in a whole plane can have very different values.", "The cut breaks 10.9 Si–P (2.29 Å) and 3.6 Si–B (2.01 Å) bonds per nm², for the two new faces together.", "The slab is bare and stoichiometric. A learned potential (PET-OMat) chose its cut and starting positions, from which r²SCAN relaxed it, with its middle held. A reconstruction may have been missed."], "caution": "Some of these results are doubtful; see the notes after them.", "values": {"surface_energy_J_per_m2": 1.81, "ionisation_energy_eV": 5.18, "electron_affinity_eV": 4.62, "ionisation_energy_hse06_eV": 5.39, "electron_affinity_hse06_eV": 4.44, "gap_at_face_eV": 0.26, "empty_surface_states_below_conduction_bottom_eV": 0.29, "tensile_surface_stress_averaged_over_directions_N_per_m": 4.4, "outer_atoms_move_out_from_slab_middle_A": {"Si": -0.67}}, "structure": {"cell": {"a": 4.966, "c": 9.861}, "sites": [["Si", "8d", 0.2011, 0.25, 0.125], ["B", "4a", 0, 0, 0], ["P", "4b", 0, 0, 0.5]], "relaxed_in": "r²SCAN", "starting_structure": "a calculated one from the Alexandria database", "slab": {"atoms": 80, "thickness_A": 22.2, "surface_cell": {"a": 4.97, "b": 11.04, "gamma": 90.0}}}, "ground_state": {"method": "r²SCAN", "program": "dft", "energy_above_hull_meV_per_atom": 38, "magnetic_order": "none"}, "notes_on_the_results": {"notes": ["Relaxing forms new B–P bonds of 2.25 Å.", "It moves Si atoms by up to 1.1 Å, so the values are of a face that has rearranged, and may no longer end as it was cut.", "Another cut of this face gives 1.78 J/m², as the mean of its two sides.", "Another cut of this face gives 1.77 J/m², as the mean of its two sides.", "The remaining notes are on the crystal's structure and ground state.", "At its size, the gap in r²SCAN is typically 20 to 40% too narrow, by our tests, and can be under half the real one."]}, "run_times": {"this_property": ["The learned potential PET-OMat, first guess at the structure, which DFT may not use (8 atoms): 8 s on 4 vCPUs (Intel Xeon).", "The learned potential PET-OMat, screening and relaxations of candidate slabs, 3 runs (at most 128 atoms): from 65 s (1 face) to 4.5 min (13 faces) on 16 vCPUs (AMD EPYC), summing to 7.2 min.", "r²SCAN single point, 23 runs: from 9 s (24 atoms, 25 k-points, cell with vacuum) to 4.5 min (80 atoms, 66 k-points, cell with vacuum) on 16 vCPUs, summing to 19 min.", "r²SCAN single point, 6 runs: from 12 s (8 atoms, 252 k-points) to 2.9 min (8 atoms, 1,656 k-points) on 4 vCPUs (Intel Xeon), summing to 4.8 min.", "r²SCAN single point, 5 runs: from 13 s (16 atoms, 144 k-points) to 72 s (32 atoms, 20 k-points, cell with vacuum) on 4 vCPUs, summing to 3.5 min.", "r²SCAN single point (24 atoms, 121 k-points, cell with vacuum): 22 s on 16 vCPUs (AMD EPYC).", "r²SCAN relaxation in a fixed cell (32 atoms, 16 k-points, cell with vacuum, 5 steps): 4 s on one H100 GPU.", "r²SCAN relaxation in a fixed cell (24 atoms, 25 k-points, cell with vacuum, 7 steps): 23 s on 4 vCPUs (AMD EPYC 9R45).", "r²SCAN relaxation in a fixed cell, 2 runs (cell with vacuum): 32 s (48 atoms, 10 k-points, 6 steps) and 52 s (24 atoms, 64 k-points, 3 steps) on 16 vCPUs (Intel Xeon).", "r²SCAN relaxation in a fixed cell, 10 runs (cell with vacuum): from 29 s (80 atoms, 10 k-points, 5 steps) to 76 s (40 atoms, 64 k-points, 7 steps) on 16 vCPUs, summing to 6.9 min.", "r²SCAN single point with band energies, 5 runs (cell with vacuum): from 19 s (48 atoms, 20 k-points, bands at 16 k-points) to 2.3 min (80 atoms, 20 k-points, bands at 17 k-points) on 16 vCPUs, summing to 5.4 min.", "r²SCAN single point with band energies (8 atoms, 147 k-points, bands at 1 k-point): 8 s on 4 vCPUs (Intel Xeon).", "HSE06 single point with band energies (8 atoms, 147 k-points, bands at 2 k-points): 11 s on 16 vCPUs (AMD EPYC).", "HSE06 single point, 6 runs (cell with vacuum): from 16 s (24 atoms, 12 k-points) to 90 s (48 atoms, 8 k-points) on 16 vCPUs, summing to 5.1 min.", "Together these used 13 vCPU-hours and 4 s of an H100.", "These runs were for 6 cuts of its faces together."]}}